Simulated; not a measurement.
{"formula": "Y3Cu4Ge2Si2", "space_group": "Immm", "property": "orbital make-up of the electronic states", "method": {"name": "r²SCAN, with Löwdin's projections of the states", "program": "our DFT code", "known_error": "In our tests on 61 crystals, our DFT code and VASP agreed within 0.05 eV on a centre and 1 point on a share nine times in ten, but another choice of orbitals often changes a share by 10 to 60% of itself, and typically moves a centre by 0.1 eV, or by 0.3 for an early metal's d and 0.7 for a metal's p."}, "notes": ["Our DFT code projects the states on free atoms' orbitals, made orthogonal by Löwdin's method, and our own script averages over energy, so counts and shares are approximate.", "A shell's centre is the mean energy of the middle 80% of its filled states, over all its element's atoms, and its marks are the means around their 10% and 90% points. Its count includes its share of the bonds, so a formally empty shell has one too.", "Energies are from the Fermi level, and states are counted down to −12 eV, or −17 for Y 4d, Ge 4s, Ge 4p and Si 3p. A shell may have gaps between its marks, so its centre is a mean and needn't be a level. Weight in a distant band can pull a mark far out, and the centre too.", "Densities of states are of both spins, and are converged to about 5%, except beside narrow peaks and in dips. Those at the Fermi level are averaged over about 0.1 eV, so beside a steep edge they take in its tail.", "The rest of the states lies in shells that aren't named, such as most elements' outer s, or in no orbital, as between the atoms. Most metals' empty p shells aren't projected on, so their neighbours' counts and shares take in part of that weight.", "The d shell of Y is wide enough to take in part of the neighbours' states, so its weight in the filled states and at the Fermi level can be too high."], "values": {"filled_shells": {"Y 4d": {"electrons_per_atom": 2.3, "centre_eV": -2.76, "lower_mark_eV": -7.8, "upper_mark_eV": -0.5}, "Cu 3d": {"electrons_per_atom": 9.7, "centre_eV": -3.42, "lower_mark_eV": -4.4, "upper_mark_eV": -2.3}, "Ge 4s": {"electrons_per_atom": 1.3, "centre_eV": -8.9, "lower_mark_eV": -10.5, "upper_mark_eV": -5.1}, "Ge 4p": {"electrons_per_atom": 3.1, "centre_eV": -2.77, "lower_mark_eV": -5.6, "upper_mark_eV": -1.0}, "Si 3p": {"electrons_per_atom": 3.4, "centre_eV": -3.09, "lower_mark_eV": -5.6, "upper_mark_eV": -0.7}}, "states_at_the_fermi_level_per_eV_per_atom": 0.18, "mean_states_per_eV_per_atom_in_ranges_from_the_fermi_level": {"−1.5 to 0 eV": 0.49, "−0.3 to 0 eV": 0.25, "0 to 0.3 eV": 0.14, "0 to 1.5 eV": 0.24}, "shares_at_the_fermi_level_percent": {"Y 4d": 43, "Si 3p": 23, "Cu 3d": 16, "Ge 4p": 9, "the rest": 8}, "states_at_the_fermi_level_per_eV_per_atom_of_its_element": {"Y 4d": 0.29, "Cu 3d": 0.08, "Ge 4s": 0.004, "Ge 4p": 0.087, "Si 3p": 0.23}}, "structure": {"cell": {"a": 4.133, "b": 6.577, "c": 13.806}, "sites": [["Y", "2a", 0, 0, 0], ["Y", "4j", 0.5, 0, 0.3698], ["Cu", "8l", 0, 0.3106, 0.3256], ["Ge", "4h", 0, 0.1919, 0.5], ["Si", "4i", 0, 0, 0.2166]], "relaxed_in": "r²SCAN", "starting_structure": "a calculated one from the Open Quantum Materials Database"}, "ground_state": {"method": "r²SCAN", "program": "our DFT code", "energy_above_hull_meV_per_atom": 14, "magnetic_order": "none"}, "notes_on_the_results": {"notes": ["Within 1.5 eV of the Fermi level the density of states, per eV and atom and averaged over about 0.1 eV, is highest (0.80) at the lower end of that range. Within 1.5 eV of the Fermi level it is lowest (0.14) at +0.20 eV."]}, "run_times": {"this_property": ["Our DFT code, r²SCAN single point with density of states (11 atoms, 9×9×9 k-mesh, 17×17×17 k-mesh for the density of states): 59 s on 16 vCPUs (AMD EPYC)."]}}